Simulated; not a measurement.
{"formula": "Au14GaSb", "space_group": "Amm2", "property": "electric field gradients and quadrupole couplings", "method": {"name": "r²SCAN", "program": "dft", "known_error": "In our tests on 74 crystals, 83 quadrupole couplings of various elements lay typically 10% from the measured ones, and within 25% four times in five, though small ones can be far off."}, "notes": ["Spin–orbit coupling is left out, which can move the gradients at and beside Au and Sb. In our tests it moved some heavy elements' by next to nothing, and Bi's in Bi₂Se₃ by over half."], "caution": "Some of these results are doubtful; see the notes after them.", "values": {"sites": null}, "structure": {"cell": {"a": 9.114, "b": 7.17, "c": 8.921}, "sites": [["Au", "2a", 0, 0, 0], ["Au", "2a", 0, 0, 0.4664], ["Au", "4c", 0.2325, 0, 0.2289], ["Au", "4c", 0.2687, 0, 0.7313], ["Au", "4d", 0, 0.2186, 0.7331], ["Au", "4e", 0.5, 0.2067, 0.1464], ["Au", "8f", 0.2379, 0.2494, 0.9779], ["Ga", "2b", 0.5, 0, 0.8947], ["Sb", "2b", 0.5, 0, 0.4309]], "relaxed_in": "r²SCAN", "starting_structure": "a calculated one from the Alexandria database"}, "ground_state": {"method": "r²SCAN", "program": "dft", "energy_above_hull_meV_per_atom": 63, "magnetic_order": "none"}, "notes_on_the_results": {"notes": ["The gradients are for atoms at rest. Vzz is the tensor's principal value of largest size, in 10²¹ V/m², and η its asymmetry. C_Q is the size of eQVzz/h, for ¹⁹⁷Au, which has spin 3/2 and Q = +547 mb (Stone, IAEA, INDC(NDS)-0833, 2021). A site's number counts its element's sites in the structure's order. None is given as a value, since a gradient at Au didn't settle.", "At Au1, Vzz = −2.12 along a and η = 0.47, so ¹⁹⁷Au has C_Q = 28.0 MHz and its NQR line at 14.5 MHz. A coarser mesh of k-points changes it by 12%.", "The gradient at Au2 didn't settle, since its Vzz of about −1.65 changes by 0.41 on a coarser mesh of k-points.", "At Au3, Vzz = −3.40 at 43° to its shortest bond (to Au) and η = 0.40, so ¹⁹⁷Au has C_Q = 44.9 MHz and its NQR line at 23.1 MHz. A coarser mesh of k-points changes it by 10%.", "At Au4, Vzz = +3.80 at 67° to its shortest bond (to Ga) and η = 0.43, so ¹⁹⁷Au has C_Q = 50.3 MHz and its NQR line at 25.9 MHz. A coarser mesh of k-points changes it by 7%.", "The gradient at Au5 didn't settle, since its Vzz of about −1.36 changes by 0.39 on a coarser mesh of k-points.", "At Au6, Vzz = +12.9 towards a neighbouring Ga and η = 0.69, so ¹⁹⁷Au has C_Q = 171 MHz and its NQR line at 92.2 MHz.", "At Au7, Vzz = −7.91 at 57° to its shortest bond (to Au) and η = 0.13, so ¹⁹⁷Au has C_Q = 105 MHz and its NQR line at 52.5 MHz.", "By Löwdin's projections, Au4's d orbitals hold 9.73 electrons, and dxy + dx²−y² − (dxz + dyz)/2 − dz² is −0.02, with z along the axis of Vzz; Au6's d orbitals hold 9.69 electrons, and dxy + dx²−y² − (dxz + dyz)/2 − dz² is +0.03, with z along the axis of Vzz; Au7's d orbitals hold 9.75 electrons, and dxy + dx²−y² − (dxz + dyz)/2 − dz² is −0.01, with z along the axis of Vzz. These counts move charge from anions to cations, so they compare only between sites with like neighbours, and to about 0.03 electron. A positive imbalance makes Vzz more positive, but uneven p orbitals, which aren't counted, often outweigh it.", "Vzz at other sites: Ga +7.72, Sb −7.56 (with η = 0.97, so of unsure sign).", "At another element's site that isn't called unsure, a coarser mesh of k-points may change the gradient by up to a quarter, or by 0.04 × 10²¹ V/m² where it is small.", "The remaining notes are on the crystal's structure and ground state.", "The crystal's relaxation moved far from the starting structure."]}, "run_times": {"this_property": ["r²SCAN single point with electric field gradients, 2 runs (16 atoms, 800 eV cutoff): 2.6 min (294 k-points) and 4.4 min (648 k-points) on 16 vCPUs (Intel Xeon).", "r²SCAN single point (16 atoms, 810 k-points): 6.9 min on 16 vCPUs (Intel Xeon).", "Together these used 3.7 vCPU-hours."]}}